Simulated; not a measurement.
{"formula": "CmSi2", "space_group": "I4_1/amd", "property": "Bader charges", "method": {"name": "r²SCAN, with Bader's analysis of the density", "program": "our DFT code", "known_error": "In our tests on over 100 crystals, our DFT code's and VASP's mean charges of an element differed by 0.01 e in the median, and by about 0.3 e at most, in perchlorates, where our DFT code's match a calculation with all the electrons."}, "notes": ["A Bader charge is not an oxidation state: in a salt it's usually smaller, and in an alloy it also counts how the atoms share the space.", "Our own script averages the atoms' charges, and gives any maximum of the density on a bond between two like atoms of a non-metal or metalloid to those atoms.", "Electrons between the atoms, as in an electride, count as an atom's unless the density has a maximum there.", "The values leave out spin–orbit coupling.", "The remaining notes are on the crystal's structure and ground state.", "A real form can lie above another if it is made at high pressure or temperature. DFT can also misrank two forms, as r²SCAN puts rutile above anatase, and hcp Co above bcc.", "Nearly all the compounds of Cm from which the hull is built are copies of like elements' compounds, so a missing competing phase is likelier than usual.", "r²SCAN can choose the wrong magnetic order in a metal."], "caution": "The crystal's structure or ground state is in some doubt; see the notes after the results.", "values": {"mean_charges_e": {"Cm": 1.32, "Si": -0.66}, "mean_basin_volumes_Å3": {"Cm": 20.1, "Si": 19.0}}, "structure": {"origin_choice": 2, "cell": {"a": 4.06, "c": 14.115}, "sites": [["Cm", "4a", 0, 0.75, 0.125], ["Si", "8e", 0, 0.25, 0.2917]], "relaxed_in": "r²SCAN", "starting_structure": "a measured one from the Crystallography Open Database"}, "ground_state": {"method": "r²SCAN", "program": "our DFT code", "energy_above_hull_meV_per_atom": 16, "magnetic_order": "antiferromagnetic"}, "notes_on_the_results": {"notes": ["The remaining notes are on the crystal's structure and ground state.", "Its volume ends 8% larger than in the measured structure from which it began, which is beyond the usual error.", "Another structure of this formula, one built by analogy with a form of GdSi₂, in space group P6/mmm, lies 16 meV per atom below the crystal.", "In its magnetic order, a distortion strains the crystal by up to 1.4% and shifts atoms by up to 0.03 Å, which is averaged out in the structure that is given."]}, "run_times": {"this_property": ["Our DFT code, r²SCAN single point with Bader charges (12 atoms, 432 k-points, spin-polarised): 38 s on 16 vCPUs (AMD EPYC)."]}}